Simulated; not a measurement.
{"formula": "La6NbO12", "space_group": "R-3", "property": "electric field gradients and quadrupole couplings", "method": {"name": "r²SCAN", "program": "dft", "known_error": "In our tests on 74 crystals, none a known magnet or with a U, 83 quadrupole couplings lay typically 10% from the measured ones, but small ones can be far off, and in four salts with nearly degenerate d orbitals Fe's Mössbauer splittings were mostly 1.6 to 3 times too large."}, "notes": ["The gradients are for atoms at rest. Vzz is the tensor's principal value of largest size. A coupling is the size of eQVzz/h, for the isotope's tabulated quadrupole moment Q (Stone, IAEA, INDC(NDS)-0833, 2021). A site's number counts its element's sites in the structure's order.", "The gradients are those of the magnetic state, whose order, uneven filling of the orbitals or slight distortion can give a site a gradient or an asymmetry that the structure's symmetry forbids. Where it makes a site's atoms differ, the largest is given. An NQR line leaves out the hyperfine field of that order, which would split it.", "The remaining notes are on the crystal's structure and ground state.", "Without a U, r²SCAN can turn an insulating oxide or halide with moments into a metal.", "r²SCAN can give a metal moments that are too large, or that the real one lacks, and can choose the wrong order."], "caution": "Some of these results are doubtful; see the notes after them.", "structure": {"cell": {"a": 10.327, "c": 9.919}, "sites": [["La", "18f", 0.0528, 0.2604, 0.6535], ["Nb", "3a", 0, 0, 0], ["O", "18f", 0.0392, 0.2276, 0.4041], ["O", "18f", 0.0409, 0.184, 0.8937]], "relaxed_in": "r²SCAN", "starting_structure": "a calculated one from the Alexandria database"}, "values": {"sites": {"La": {"Vzz_1e21_V_per_m2": -12.0, "asymmetry": 0.86, "isotope": "139La", "quadrupole_coupling_size_MHz": 59.5, "highest_NQR_line_MHz": 11.7}, "Nb": {"Vzz_1e21_V_per_m2": 8.5, "asymmetry": 0.0, "Vzz_axis": "along c", "isotope": "93Nb", "quadrupole_coupling_size_MHz": 65.7, "highest_NQR_line_MHz": 11.0}, "O1": {"Vzz_1e21_V_per_m2": 1.45, "asymmetry": 0.38, "isotope": "17O", "quadrupole_coupling_size_MHz": 0.895, "highest_NQR_line_MHz": 0.262}, "O2": {"Vzz_1e21_V_per_m2": 1.14, "asymmetry": 0.31, "isotope": "17O", "quadrupole_coupling_size_MHz": 0.703, "highest_NQR_line_MHz": 0.207}}}, "ground_state": {"method": "r²SCAN", "program": "dft", "energy_above_hull_meV_per_atom": 51, "magnetic_order": "ferromagnetic"}, "notes_on_the_results": {"notes": ["By Löwdin's projections, Nb's d orbitals hold 3.01 electrons, and dxy + dx²−y² − (dxz + dyz)/2 − dz² is +0.04, with z along the axis of Vzz. These counts move charge from anions to cations, so they compare only between sites with like neighbours, and to about 0.03 electron. A positive imbalance makes Vzz more positive, but uneven p orbitals, which aren't counted, often outweigh it.", "At La, O1 and O2, a coarser mesh of k-points may change the gradient by up to a quarter, or by 0.04 × 10²¹ V/m² where it is small.", "Where the asymmetry is near 1, Vzz's sign and axis say little.", "The remaining notes are on the crystal's structure and ground state.", "The ground state's Fermi level lies less than 0.1 eV below a gap of about 3.9 eV, with 1 hole between them for every 19 atoms."]}, "run_times": {"this_property": ["r²SCAN single point with electric field gradients, 2 runs (19 atoms, spin-polarised): 44 s (320 k-points) and 72 s (686 k-points) on 16 vCPUs (AMD EPYC).", "r²SCAN single point (19 atoms, 320 k-points, spin-polarised): 53 s on 16 vCPUs (AMD EPYC).", "Together these used 45 vCPU-minutes."]}}